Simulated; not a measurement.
{"formula": "Li2Sr3In", "space_group": "P-3m1", "property": "optical response and colour of a metal", "method": {"name": "r²SCAN", "program": "dft", "known_error": "In our tests on 21 metals, its reflectance near 633 nm missed the measured one by 4 percentage points in the median, but by 19 to 28 in copper, TiN and AuAl₂, and in an earlier test by 38 in VN."}, "notes": ["The spectrum is that of independent particles, without local fields or spin–orbit coupling. The free electrons' damping isn't calculated, but taken as 0.1 eV. The transitions between bands are smeared by 0.1 eV, and their lifetimes, which would smooth peaks and dips, are left out.", "A reflectance is a flat surface's at normal incidence, and the colour is that of its mirror reflection in daylight. They and ε are means over polarisations. The film is free-standing and has that mean ε, and the sunlight is AM1.5G. The sphere is far smaller than the wavelength, and a value for a range is a mean over photon energy. The dip is the lowest clear local minimum from 390 to 750 nm, and its place is only rough.", "The lowest plasmon is taken as the first energy at which ε₁ rises through zero with an ε₂ under 2, or under 5 if that zero is sharp. The strongest peak of energy loss can lie far higher. Over 8 eV ε₁ often grazes zero, so the plasmon can be many eV wide, and another zero could have counted. Its energy hasn't been tested against measurement."], "values": {"unscreened_plasma_energy_of_free_electrons_eV": 2.1, "least_unscreened_plasma_energy_over_polarisations_eV": 2.03, "polarisation_of_plasmon_and_onset": "none, as they are those of the mean ε", "lowest_plasmon_eV": 9.05, "interband_onset_eV": null, "reflectance_percent": {"450 nm": 55, "550 nm": 49, "633 nm": 43, "650 nm": 44}, "permittivity_at_633_nm": {"ε1": -1.4, "ε2": 8.2}, "dip_in_reflectance": {"wavelength_nm": 620, "reflectance_percent": 43}, "interband_ε2": {"0.5 eV": 74, "0.75 eV": 35, "1 eV": 16, "1.25 eV": 11, "1.5 eV": 8.6, "2 eV": 8.4, "3 eV": 3.9, "5 eV": 1.8}, "plasmonic_quality_−ε1/ε2_at_633_nm": 0.18, "colour_CIELAB": {"L*": 75, "a*": -5, "b*": -6, "C*": 8}, "sunlight_absorbed_by_an_opaque_piece_percent": 41, "daylight_through_a_10_nm_film_percent": 42, "width_of_hyperbolic_range_eV": 0.0, "absorption_of_a_small_sphere_in_water_um2_per_um3": {"400 to 700 nm": 41, "700 to 1350 nm": 12}, "mean_interband_ε2_from_800_to_2500_nm": 24}, "structure": {"cell": {"a": 5.853, "c": 14.434}, "sites": [["Li", "1a", 0, 0, 0], ["Li", "1b", 0, 0, 0.5], ["Li", "2d", "1/3", "2/3", 0.1731], ["Sr", "2c", 0, 0, 0.259], ["Sr", "2d", "1/3", "2/3", 0.4184], ["Sr", "2d", "1/3", "2/3", 0.9087], ["In", "2d", "1/3", "2/3", 0.6653]], "relaxed_in": "r²SCAN", "starting_structure": "a calculated one from the Alexandria database"}, "ground_state": {"method": "r²SCAN", "program": "dft", "energy_above_hull_meV_per_atom": 19, "magnetic_order": "none"}, "notes_on_the_results": {"notes": ["The free electrons' plasma energy is 2.10 eV (2.1 across c and 2.0 along c). With the transitions between bands, the lowest plasmon lies at 9.05 eV, where the mean ε₁ rises through zero and ε₂, with the free electrons' part, is 0.31.", "Up to 8 eV, the mean ε₂ of the transitions between bands has local peaks of 10 at 2.2 eV, 4.5 at 4.1 eV and 1.4 at 7.0 eV. It is already over 1 at 0.3 eV, the lowest energy that is looked at, so no onset is given. A clear window, in which it stays under 1 just above the plasmon, is looked for only where the plasmon lies under 5 eV.", "At 633 nm, depending on the polarisation, it reflects 44% across c and 41% along c, a contrast of 3 points.", "Between 0.5 and 5 eV, a small sphere of it in water absorbs with its most prominent peak at 4.66 eV, where its cross-section for each volume is 160 μm² per μm³ and ε is −2.4 + 2.4i for the polarisation that absorbs most. The sphere's plasmon needs ε₁ near −3.5 and a small ε₂.", "From 3.79 eV to 3.96 eV, ε₁ is negative for one polarisation and positive for another. But to count as hyperbolic it has to be larger in size than ε₂ in both, and no such range is 0.05 eV wide. Within that stretch it comes nearest at 3.88 eV, where ε is −0.56 + 4.1i across c and 0.29 + 3.6i along c."]}, "run_times": {"this_property": ["r²SCAN single point with independent-particle optics (12 atoms, 144 k-points, 193 bands, k·p interpolation between the k-points): 2.1 min on 4 vCPUs (Intel Xeon)."]}}